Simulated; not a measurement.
{"formula": "HfTiO4", "space_group": "P2/c", "property": "electronic permittivity and Born charges", "method": {"name": "HSE06 perturbation theory, with the ions held, on the structure from r²SCAN", "program": "dft", "known_error": "In our tests of HSE06 on 19 crystals without moments, the electronic permittivity was typically 2% from the measured one, and at worst 35% too low."}, "notes": ["The indices and the reflectance, at normal incidence, hold well below the gap and above the vibrations, and the polarisability is by Clausius and Mossotti's relation. A single permittivity is a mean over directions, and the single index and the reflectance follow from the mean electronic permittivity. The principal indices are listed lowest first, and the birefringence is their spread.", "Tensors have x along a and y in the plane of a and b, and a Born tensor is that of the atom at its site's listed position, with a row for each direction of the field. An element's sites are numbered in the structure's order.", "The structure's stability wasn't tested in HSE06.", "The values leave out spin–orbit coupling.", "The remaining notes are on the crystal's structure and ground state.", "In a wide-gap oxide of Ti, V, Nb, Ta, Mo or W, the gap in r²SCAN is typically 0 to 15% below the measured edge of absorption, by our tests."], "structure": {"cell": {"a": 4.884, "b": 5.163, "c": 5.021, "beta": 97}, "sites": [["Hf", "2e", 0, 0.2369, 0.25], ["Ti", "2f", 0.5, 0.6971, 0.25], ["O", "4g", 0.2377, 0.0764, 0.5902], ["O", "4g", 0.2544, 0.4355, 0.9944]], "relaxed_in": "r²SCAN", "starting_structure": "a calculated one from the Alexandria database"}, "values": {"electronic_permittivity": 5.02, "refractive_index": 2.24, "principal_refractive_indices": [2.188, 2.203, 2.326], "birefringence": 0.138, "reflectance_below_the_gap": 0.147, "electronic_polarisability_Å3_per_formula_unit": 8.59, "electronic_permittivity_tensor": [[5.31, 0, 0.22], [0, 4.79, 0], [0.22, 0, 4.96]], "born_charges_e": [{"site": "Hf", "mean": 5.55, "tensor": [[5.74, 0, 0.04], [0, 5.18, 0], [0.1, 0, 5.72]]}, {"site": "Ti", "mean": 5.07, "tensor": [[5.74, 0, 0.53], [0, 4.74, 0], [0.52, 0, 4.74]]}, {"site": "O1", "mean": -2.71, "tensor": [[-2.86, -1.09, -0.92], [-1.1, -2.71, -0.05], [-0.94, 0, -2.55]]}, {"site": "O2", "mean": -2.6, "tensor": [[-2.87, -0.01, 0.63], [-0.07, -2.25, -0.12], [0.63, -0.07, -2.68]]}]}, "measured": ["Measured on HfTiO4 (orthorhombic, Pbcn): refractive index 2.08 (film, at 550 nm, as deposited, XPS Hf:Ti 0.48:0.52)."], "ground_state": {"method": "r²SCAN", "program": "dft", "energy_above_hull_meV_per_atom": 17, "magnetic_order": "none"}, "run_times": {"this_property": ["HSE06 single point (12 atoms, 3×3×3 k-mesh): 13 s on 16 vCPUs (Intel Xeon).", "HSE06 DFPT permittivity and Born charges with their ground state (12 atoms, 3×3×3 k-mesh, 6×6×6 k-mesh for the field's response in a reduced basis, 3×3×3 k-mesh for the exact exchange in that response): 19 min on 16 vCPUs (AMD EPYC).", "Together these used 5.1 vCPU-hours."]}}